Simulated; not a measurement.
{"formula": "Ba6Sb2AsN", "space_group": "P2_1/c", "property": "effective masses", "method": {"name": "r²SCAN+rVV10 without spin–orbit coupling or phonons, as the bare bands' conductivity masses, averaged over each edge's carriers at 300 K", "program": "The DFT code and BoltzTraP2 26.3.1", "known_error": "In our tests against HSE06 with spin–orbit coupling, r²SCAN's mean masses were 8% off for the electrons of 12 semiconductors and 13% off for the holes of nine, which were mostly too light."}, "notes": ["A carrier's mass is the harmonic mean over directions.", "The distance to the next band is the least at one k-point, among the states within 0.1 eV of the edge.", "Spin–orbit coupling on its heavy atoms can change the masses markedly.", "The remaining notes are on the crystal's structure and ground state.", "Without spin–orbit coupling, a narrow gap in r²SCAN+rVV10 of a compound of Sb, Te, Hg or Tl can be too wide as well as too narrow."], "structure": {"cell": {"a": 7.94, "b": 8.379, "c": 13.939, "beta": 124.43}, "sites": [["Ba", "4e", 0.1788, 0.0312, 0.2678], ["Ba", "4e", 0.2589, 0.6818, 0.0454], ["Ba", "4e", 0.3707, 0.2134, 0.0492], ["Sb", "4e", 0.2698, 0.0632, 0.7503], ["As", "2a", 0, 0, 0], ["N", "2d", 0.5, 0, 0.5]], "relaxed_in": "r²SCAN+rVV10", "starting_structure": "a calculated one from the Alexandria database"}, "values": {"electron_mass_mₑ": 0.74, "electron_masses_by_direction_mₑ": {"along b": 0.47, "at 6° from the normal to the ab plane": 0.92, "at 6° from a": 1.2}, "electron_density_of_states_mass_mₑ": 0.73, "effective_density_of_conduction_states_at_300_K_per_cm3": 1.6e+19, "conduction_bottom_at": "Γ", "distance_to_the_next_conduction_band_eV": 0.21, "hole_mass_mₑ": 1.1, "hole_masses_by_direction_mₑ": {"normal to the ab plane": 0.7, "along b": 1.3, "along a": 1.6}, "hole_density_of_states_mass_mₑ": 1.9, "effective_density_of_valence_states_at_300_K_per_cm3": 6.5e+19, "valence_top_at": "Γ", "distance_to_the_next_valence_band_eV": 0.0}, "ground_state": {"method": "r²SCAN+rVV10", "program": "dft", "energy_above_hull_meV_per_atom": 82, "magnetic_order": "none"}, "run_times": {"this_property": ["r²SCAN+rVV10 single point with band energies, 6 runs (20 atoms, 36 k-points): from 20 s (bands at 25 k-points) to 77 s (bands at 320 k-points) on 16 vCPUs (AMD EPYC), summing to 5.2 min.", "BoltzTraP2, band interpolation and Boltzmann transport (20 atoms, 10 bands, 694 irreducible k-points): 12 s on 4 vCPUs (Intel Xeon).", "Together these used 83 vCPU-minutes."]}}